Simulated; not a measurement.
{"material": "amorphous As₆Se₈₇Te₇", "family": "infrared chalcogenide glasses", "design": {"base": "Se", "second": "Te", "second_percent": 7, "third": "As", "third_percent": 6, "fourth": null, "fourth_percent": 0}, "nominal_atomic_percent": {"As": 6.0, "Se": 87.0, "Te": 7.0}, "method": "One cell of this glass, which learned potentials quenched from the melt and DFT then relaxed. One cell's values scatter about the glass's. The melts were cooled under a load, which was chosen to bring six trial glasses near their measured densities. So fast a quench leaves more disorder than a real glass has, and the composition may really crystallise or unmix. VASP then calculated the cells in r²SCAN+rVV10 at one k-point, without spin. A cell counts as relaxed if no force is over 0.15 eV/Å. A learned potential proposes how the ions follow a strain or a field, and directions in which it slides are pinned. That can leave one cell's modulus a fifth too high. The moduli are Voigt's averages, an upper bound. Neighbours are counted within 0.4 Å of the sum of their covalent radii but not across four-membered rings, and their means are over the atoms. The mean bond length averages each kind of bond's median. The formation energy is from the elements' crystals and molecules, whose runs had their own cutoff and k-meshes, with no correction. The electrons' responses are plain r²SCAN's. The spectrum is of independent electrons on a finer mesh, with the empty bands raised by HSE06's shift. Tauc's line is fitted where α is 100,000 to 400,000 per cm. The index is at 1550 nm, from that spectrum alone. The index leaves out the defects' absorption, below the Tauc gap or under 0.25 eV in r²SCAN. A nearly gapless cell's index can be a fifth from the others'.", "check_against_measurements": {"summary": "Against measurements on chalcogenide films and glasses, this method's mean error, and its root-mean-square error in a change, were: density 3% low and 4% (32 cases, and 1 with no value); Young's modulus 14% low and 20% (32 cases); index 7% high and 11% (18 cases); dielectric constant κ 4% high and 24% (8 cases, and 2 with no value); Tauc gap 22% low and 29% (27 cases). Over amorphous materials of all sorts, they were 1% high and 2% for 50 bond lengths, and 1% high and 13% for 53 coordination numbers. Between like materials the Tauc gap did no better than predicting no change. There were too few cases to judge dielectric constant κ. No formation energy or thermal conductivity was compared.", "properties": {"density": {"bar": "met", "least_change_taken_as_resolved": "10%"}, "Young's modulus": {"bar": "missed, with an error in a change of 20%, against a bar of 13% and 44% for predicting no change", "least_change_taken_as_resolved": "22%"}, "refractive index": {"bar": "missed, with an error in a change of 11%, against a bar of 3.5% and 22% for predicting no change", "least_change_taken_as_resolved": "13%"}, "mean bond length": {"bar": "missed, with an error in a change of 2.7% among films, against a bar of 2% and 22% for predicting no change", "least_change_taken_as_resolved": "4%"}, "mean coordination number": {"bar": "missed, with an error in a change of 13% (15% among films), against a bar of 10% and 69% for predicting no change", "least_change_taken_as_resolved": "17%"}}, "failed": {"Tauc gap, between like materials": "an error in a change of 29%, against a bar of 9% and 24% for predicting no change"}}, "atoms_in_the_cell": {"As": 6, "Se": 87, "Te": 7}, "density_g_per_cm3": 4.304, "youngs_modulus_gpa": 11.986, "mean_coordination": 2.08, "mean_bond_length_angstrom": 2.4, "formation_energy_ev_per_atom": 0.074, "bulk_modulus_gpa": 9.683, "shear_modulus_gpa": 4.632, "failures": [], "structure_from_the_learned_potential": {"cubic_cell_side_angstrom": 14.618, "positions_angstrom": {"As": [[12.975, 5.451, 3.448], [12.974, 2.425, 6.633], [2.515, 7.532, 6.918], [5.826, 7.612, 3.371], [8.674, 13.963, 1.937], [10.146, 4.492, 14.508]], "Se": [[11.878, 5.736, 5.616], [7.013, 9.705, 10.916], [6.632, 6.043, 9.25], [11.405, 6.697, 2.145], [5.831, 12.797, 0.229], [9.179, 7.985, 8.835], [12.096, 12.825, 10.131], [11.423, 7.394, 8.854], [4.503, 1.459, 10.187], [0.541, 9.182, 13.475], [1.293, 3.432, 13.677], [13.597, 8.797, 2.063], [2.489, 8.796, 4.838], [7.008, 12.43, 4.966], [5.688, 1.308, 8.181], [14.533, 1.813, 9.501], [0.086, 7.167, 3.385], [6.501, 11.159, 9.114], [9.373, 12.659, 7.787], [1.872, 12.253, 3.017], [6.737, 3.201, 13.828], [6.66, 4.086, 4.3], [12.428, 3.809, 14.23], [0.681, 5.483, 9.94], [4.13, 4.929, 11.613], [2.104, 1.714, 6.828], [4.576, 8.119, 0.449], [1.582, 13.069, 8.508], [13.692, 1.552, 4.48], [3.519, 10.03, 1.369], [13.849, 13.548, 11.566], [2.888, 1.848, 13.05], [10.405, 10.045, 4.854], [8.822, 8.355, 5.233], [3.742, 12.571, 11.301], [2.895, 1.766, 3.216], [8.21, 7.597, 3.045], [11.018, 3.549, 5.789], [9.77, 1.585, 12.163], [9.434, 11.45, 13.159], [3.155, 12.425, 4.994], [12.621, 5.506, 12.609], [12.44, 12.436, 3.417], [9.296, 9.606, 10.68], [4.266, 8.426, 12.759], [8.131, 2.72, 3.155], [2.283, 4.789, 0.714], [5.977, 7.469, 5.832], [3.901, 2.124, 5.27], [7.866, 12.994, 9.534], [4.246, 5.973, 6.273], [1.16, 5.655, 6.273], [8.033, 6.83, 12.516], [9.73, 7.781, 13.821], [14.104, 5.619, 7.948], [8.912, 2.241, 14.323], [9.853, 3.603, 10.957], [10.138, 4.609, 2.262], [11.766, 0.929, 1.011], [5.305, 14.331, 11.55], [12.084, 4.258, 10.665], [8.446, 11.87, 3.175], [12.423, 9.298, 7.934], [7.033, 0.535, 3.238], [13.948, 10.243, 11.758], [10.567, 0.439, 3.036], [4.37, 5.397, 9.305], [2.762, 6.718, 12.302], [3.771, 12.305, 8.987], [11.303, 11.189, 1.741], [12.868, 13.487, 8.014], [0.573, 10.94, 8.099], [11.462, 0.728, 7.461], [8.391, 13.951, 6.086], [4.25, 10.316, 5.241], [13.534, 1.241, 11.602], [14.571, 12.591, 0.414], [7.611, 4.502, 7.757], [5.445, 11.224, 1.941], [7.7, 2.39, 8.758], [2.662, 14.582, 14.485], [5.245, 5.299, 2.829], [13.496, 7.85, 14.494], [8.768, 9.777, 0.008], [1.621, 3.265, 9.982], [12.394, 8.984, 5.599], [4.69, 0.05, 1.092]], "Te": [[1.161, 9.455, 10.024], [12.129, 12.063, 14.021], [14.469, 11.151, 4.28], [1.28, 3.713, 2.785], [6.848, 5.644, 14.482], [0.654, 14.587, 5.732], [14.275, 0.462, 1.034]]}}, "structure_relaxed_by_dft": {"cubic_cell_side_angstrom": 14.688, "positions_angstrom": {"As": [[12.935, 5.492, 3.303], [12.86, 2.475, 6.636], [2.478, 7.567, 6.797], [6.007, 7.603, 3.541], [8.757, 14.002, 1.892], [10.31, 4.521, 14.528]], "Se": [[11.757, 5.785, 5.437], [7.005, 9.917, 11.161], [6.521, 5.991, 9.349], [11.633, 6.86, 1.836], [5.789, 12.767, 0.191], [9.083, 8.138, 9.031], [11.93, 12.931, 10.059], [11.315, 7.509, 8.993], [4.587, 1.671, 10.254], [0.903, 9.881, 13.585], [1.374, 3.492, 13.776], [13.903, 8.658, 1.785], [2.596, 8.789, 4.689], [6.929, 12.535, 4.797], [5.693, 1.418, 8.203], [14.285, 1.744, 9.574], [14.623, 7.294, 3.557], [6.391, 11.251, 9.283], [9.251, 12.579, 7.762], [1.917, 12.302, 3.047], [6.843, 3.183, 13.856], [6.915, 4.022, 4.303], [12.58, 3.769, 14.389], [0.485, 5.41, 9.961], [3.925, 4.934, 11.632], [2.274, 1.888, 6.8], [4.574, 8.008, 0.491], [1.456, 13.118, 8.597], [13.717, 1.59, 4.554], [3.497, 9.932, 1.384], [13.711, 13.469, 11.521], [3.013, 1.943, 13.182], [10.461, 10.269, 5.053], [8.883, 8.601, 5.558], [3.625, 12.897, 11.376], [2.954, 1.711, 3.213], [8.416, 7.597, 3.438], [10.952, 3.585, 5.622], [9.871, 1.608, 12.254], [9.432, 11.443, 13.544], [3.165, 12.451, 5.046], [12.716, 5.546, 12.798], [12.568, 12.569, 3.502], [9.278, 9.769, 10.846], [4.515, 8.347, 12.874], [8.39, 2.672, 3.126], [2.289, 4.782, 0.826], [5.974, 7.371, 5.992], [4.09, 2.158, 5.184], [7.778, 13.1, 9.499], [4.16, 5.92, 6.222], [1.016, 5.693, 6.259], [8.111, 6.766, 12.454], [9.847, 7.699, 13.775], [14.047, 5.727, 7.938], [9.018, 2.238, 14.417], [9.92, 3.62, 11.08], [10.023, 4.984, 2.147], [11.854, 0.906, 0.975], [5.301, 14.529, 11.559], [12.178, 4.306, 10.863], [8.475, 11.88, 3.133], [12.368, 9.426, 8.124], [7.14, 0.565, 3.197], [14.06, 9.858, 11.789], [10.642, 0.392, 2.998], [4.242, 5.286, 9.334], [2.791, 6.934, 12.187], [3.659, 12.432, 9.063], [11.461, 11.172, 1.933], [12.677, 13.534, 7.915], [0.519, 10.979, 8.108], [11.318, 0.75, 7.421], [8.387, 13.918, 6.036], [4.266, 10.338, 5.282], [13.451, 1.099, 11.714], [14.662, 12.624, 0.377], [7.533, 4.606, 7.751], [5.44, 11.165, 1.877], [7.773, 2.434, 8.614], [2.656, 0.006, 14.524], [5.526, 5.309, 2.866], [0.665, 7.845, 14.677], [8.905, 9.567, 0.159], [1.355, 3.194, 9.953], [12.422, 9.16, 5.798], [4.7, 14.648, 1.09]], "Te": [[1.147, 9.391, 9.954], [12.111, 12.004, 14.232], [14.573, 11.238, 4.315], [1.256, 3.584, 2.825], [6.951, 5.608, 14.435], [0.738, 0.164, 5.86], [14.347, 0.408, 1.03]]}}, "run_times": ["melt and quench on a learned NEP in LAMMPS, and an anneal on PET-MAD-S 1.6, 6 runs (100 atoms): 820 to 1,856 s each on 4 vCPUs (AMD EPYC).", "r²SCAN+rVV10 relaxation in VASP, 6 runs (100 atoms): 919 to 2,633 s each on 16 vCPUs (AMD EPYC, Intel Xeon).", "r²SCAN response to a field in VASP, 3 runs (100 atoms): 1,684 to 4,826 s each on 16 vCPUs (AMD EPYC).", "r²SCAN+rVV10 force constants in VASP, 3 runs (100 atoms): 561 to 683 s each on 16 vCPUs (AMD EPYC, Intel Xeon).", "r²SCAN+rVV10 elastic constants in VASP, 5 runs (100 atoms): 1,098 to 1,477 s each on 16 vCPUs (AMD EPYC, Intel Xeon).", "HSE06 levels in VASP, 4 runs (100 atoms): 206 to 765 s each on 16 vCPUs (AMD EPYC).", "r²SCAN optical spectrum in VASP, 4 runs (100 atoms): 385 to 1,352 s each on 16 vCPUs (AMD EPYC, Intel Xeon).", "r²SCAN response to a field in VASP, with no result: 164 s on 16 vCPUs (AMD EPYC).", "r²SCAN+rVV10 elastic constants in VASP, with no result: 1,320 s on 16 vCPUs (AMD EPYC)."]}